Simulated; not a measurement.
{"formula": "NbP2O7", "space_group": "P2_1", "property": "band gap and magnetic moments under pressure", "method": {"name": "r²SCAN, from cells of slightly less and more volume with the shape and atoms relaxed, at 0 K", "program": "dft", "known_error": "In our tests of r²SCAN on nine mostly stiff crystals without moments, the gap's dE/d ln V was on average 1.0 eV from the measured one and its dE/dP 7 meV per GPa, though a soft crystal's error per GPa can be many times that, and those tests say nothing of a magnet's slopes."}, "notes": ["The remaining notes are on the crystal's structure and ground state.", "r²SCAN can choose the wrong magnetic order, or give one to a crystal that really has none."], "caution": "Some of these results are doubtful; see the notes after them.", "structure": {"cell": {"a": 5.024, "b": 8.352, "c": 7.019, "beta": 106.59}, "sites": [["Nb", "2a", 0.2066, 0, 0.2244], ["P", "2a", 0.2398, 0.7291, 0.6016], ["P", "2a", 0.3948, 0.3168, 0.014], ["O", "2a", 0.0034, 0.1695, 0.3268], ["O", "2a", 0.1682, 0.4415, 0.9747], ["O", "2a", 0.1368, 0.8268, 0.415], ["O", "2a", 0.2848, 0.1478, 0.011], ["O", "2a", 0.4115, 0.8525, 0.7662], ["O", "2a", 0.4204, 0.8346, 0.1242], ["O", "2a", 0.4284, 0.5913, 0.5847]], "relaxed_in": "r²SCAN", "starting_structure": "a guess, made by putting other elements into another crystal's structure, and relaxing or resizing it with learned potentials"}, "values": {"gap_slope_with_pressure_meV_per_GPa": 17.5, "gap_slope_with_log_volume_eV": -0.82, "least_direct_gap_slope_with_log_volume_eV": -0.82, "log_moment_slope_with_log_volume": 0.04, "hydrostatic_bulk_modulus_GPa": 47.0}, "ground_state": {"method": "r²SCAN", "program": "dft", "energy_above_hull_meV_per_atom": 16, "band_gap_eV": 0.53, "magnetic_order": "ferromagnetic", "kind_of_order_is_decided_in_this_method": false}, "notes_on_the_results": {"notes": ["With 2% less and more volume (steps of 0.02 in ln V), and the shape and atoms relaxed, in the same magnetic order, the pressure changes by +0.85 and −1.03 GPa, which is a bulk modulus of 47.0 GPa. Each 1% of volume changes a by 0.17%, b by 0.50% and c by 0.03%, and the angles too.", "The r²SCAN gap changes by +17 meV when squeezed and by −16 meV when stretched, so dE/d ln V is −0.82 eV and dE/dP is 17.5 meV per GPa.", "The gap stays direct, so the least direct gap has nearly the same slope.", "The integral of the spin density's size, which is 0.11 μB per atom, changes by −0.12% when squeezed and by +0.05% when stretched, so d ln m/d ln V is 0.04. The net moment doesn't change.", "A slope of under 1 eV in the volume is within the method's error, so even its sign is unsure.", "The remaining notes are on the crystal's structure and ground state.", "The magnetic order is undecided, since the lowest states are too close to rank with confidence.", "The gap depends on the order: in r²SCAN and on the same k-points, another state, with opposed spins and no net moment, has a gap that is 0.11 eV wider.", "Without a U, the gap in r²SCAN of a compound with moments on an open d shell can be several times too narrow."]}, "run_times": {"this_property": ["r²SCAN relaxation in a fixed cell, 9 runs (20 atoms, 144 k-points, spin-polarised): from 47 s (2 steps) to 2.2 min (7 steps) on 16 vCPUs (AMD EPYC), summing to 15 min.", "r²SCAN single point with band energies, 3 runs (20 atoms, 144 k-points, spin-polarised): from 34 s (bands at 63 k-points) to 42 s (bands at 55 k-points) on 16 vCPUs (AMD EPYC), summing to 1.9 min.", "Together these used 4.6 vCPU-hours."]}}